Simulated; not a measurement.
{"film": "amorphous In–Ga–Zn oxide (In:Ga:Zn = 2:3:1)", "defect": "an oxygen vacancy", "method": "Plane-wave PAW DFT in VASP 6.6.1, with the potentials In_d, Ga_d_GW, Zn, O and H, at 450 eV, in a periodic amorphous cell of about 72 metal atoms, made self-consistent at the one k-point (¼, ¼, ¼). Each run begins with a rough one in PBEsol, which in a charged cell gives a BRMIX warning, as it starts from neutral atoms. Every run is a single point at a structure that r²SCAN relaxed in our DFT code, in a cell that a learned potential had quenched. A defect's structure is a minimum from a search about one site. It needn't be the lowest there, nor its charge the stable one. The cell has one defect for about 100 O, and a uniform background cancels any charge. Its O are matched to the perfect film's by the least movement, which also names any vacant site, and a distance from the defect is from the nearest of that site and its H. r²SCAN and LAK are meta-GGAs, and HSE06 is a screened hybrid. A shift is a core electron's binding energy, as XPS sees it, less its element's mean in the perfect cell. An initial-state shift has no hole, and is that of the depth of r²SCAN's 1s level, for the metals too. A shift with the hole comes from the cost in total energy of taking an electron from one atom's O 1s, In 3d, Ga 2p or Zn 2p shell and out of the cell, while the valence electrons relax, without spin, and the atoms and the other core electrons are held. That cost less the 1s level's depth is set against its mean over eight O, or two atoms of that metal, drawn at random from the perfect cell, and the difference is added to the initial-state shift. A defect's cell is aligned with the perfect one on the levels of the half of the atoms that lie furthest from the defect. The atoms described are any hydroxyl's O, the nearest metal to any H on metal and, where electrons are trapped, the nearby metal or pair of metals whose spheres gain most s electrons in r²SCAN. Beside an H, those must also match the metals that hold the electrons in our DFT code. If that leaves no O or no metal, the most changed one is added, which is that within 4 Å whose 1s level the defect moves most, up or down. In, Ga and Zn count as bonded to O within 2.65, 2.35 and 2.5 Å, and to H within 2.45, 2.2 and 2.25, and H to O within 1.3.", "film's_making": "The film is modelled by 8 cubic, periodic and stoichiometric cells of 174 atoms, with no surface and no hydrogen of their own. A learned potential cooled each from a melt, at 10 K/ps from 1,900 to 700 K, at no pressure. r²SCAN relaxed the cells to zero pressure, though a cube keeps a shear stress of about 1 GPa, and aged them: it put a vacancy (neutral, and +2) or a proton at each O, or a hydride beside each metal atom, relaxed, undid that and relaxed again, and kept any form that was over 0.04 eV lower with no O–O or metal–metal bond. A wider search can still find lower ones. A sputtered or ALD film isn't made so, and its structure may differ.", "known_errors": "An initial-state shift can have the wrong sign beside a defect: in our first 450 or so defects, r²SCAN's hole added 0.4 to 1.0 eV at a hydroxyl, and took 0.3 to 1.0 eV from a metal with trapped electrons, 0.2 ± 0.1 from a hydride's metal and 0.1 ± 0.2 from an O beside a vacancy. Beside a charged defect that was alone, with no free carriers, the shifts would be roughly 0.2 eV higher for each positive charge and lower for each negative one, which can be 100% of them, and that isn't added. The few drawn atoms leave the zero of the shifts with a hole unsure by about 0.04 eV, or 8% of a shift of 0.5 eV. In five defects' cells, a cutoff of 600 eV or four k-points moved r²SCAN's shifts by at most 0.01 eV, or 2% of their mean size. Between gases, such shifts were within about 5% of those of PySCF with all electrons, though each metal had only two or three gases. No larger cell was tried, and no second code has repeated a film.", "lab_check": "Against hydroxyls' measured O 1s shifts in eight crystalline hydroxides and oxyhydroxides, r²SCAN's were 14% (0.16 eV) off on average, mostly too small, which passes our bar of 25%. LAK's and HSE06's were 12% off. In amorphous InGaZnO₄, ZnGa₂O₄ and ZnAl₂O₄, seven separations of O 1s from a metal's line, less the same in that metal's own oxide, were 92% (0.23 eV) off in r²SCAN, which misses that bar, though the sources themselves scatter by 0.1 to 0.3 eV. The shifts of metal–metal bonds in GaSe and InSe had the right sign and were 33% too small, but are too few for a test. No shift at a vacancy or a hydride was checked.", "series": "XPS shifts: oxygen vacancies in amorphous In–Ga–Zn oxide (In:Ga:Zn = 2:3:1)", "cell": {"name": "cell 6, site 103", "atoms_with_no_defect": "In24 Ga36 Zn12 O102", "side_Å": 13.13, "film's_density_g/cm³": 5.81}, "charge": "+2", "metals_about_the_vacant_site_in_the_perfect_film": "InGa2", "atoms_within_4_Å_of_the_defect_or_described_below,_by_their_numbers_in_this_cell,_xyz_in_Å": "the vacant site: 0.00 0.00 0.00; O 94: 0.10 -1.23 -1.55; Ga 49: 0.16 -2.16 0.05; In 1: -1.12 0.39 -1.83; O 118: -2.72 0.01 0.13; O 105: -1.13 0.80 2.38; Ga 24: 0.19 2.07 1.81; O 85: 1.96 -1.99 0.42; Zn 66: -2.22 -0.78 1.79; O 81: -1.07 -2.31 1.53; O 158: 1.84 1.42 1.99; In 8: 2.77 -0.32 1.43; O 98: -2.04 2.08 -1.23; O 138: 0.12 3.26 0.46; O 141: 1.33 -1.10 2.99; O 80: -0.14 1.61 -3.29; O 126: -2.71 -0.72 -2.50; O 152: -0.60 -3.73 -0.55; O 101: 2.37 -0.09 -3.02; Zn 65: 0.17 0.23 3.84; Ga 30: -3.65 -1.10 -0.99", "about_this_form": ["The perfect film here is a lower form of the cell, to which the search for this defect led, though the drawn atoms are the first form's."], "atoms": [{"line": "O 1s of atom 94", "is": "the most changed O within 4 Å", "neighbours_(and_how_many_O_each_metal_has)": "Ga at 1.86 Å (4 O), In at 2.04 Å (5 O), In at 2.31 Å (5 O)", "from_the_defect_Å": 1.98, "in_the_perfect_film": "Ga at 2.04 Å (5 O), In at 2.13 Å (5 O), Ga at 2.17 Å (5 O), In at 2.18 Å (5 O)", "moved_from_there_Å": 0.71, "initial-state_shift_in_r²SCAN_eV": 0.43, "of_which_the_change_from_the_perfect_film_eV": 0.35, "shift_with_the_hole_eV": {"r²SCAN": 0.27, "LAK": 0.29, "HSE06": 0.3}}, {"line": "Ga 2p of atom 30", "is": "the most changed metal within 4 Å", "neighbours": "O at 1.81, 1.83, 1.83 and 1.84 Å; nearest metal In at 2.94 Å", "from_the_defect_Å": 3.94, "in_the_perfect_film": "O at 1.78, 1.83, 1.85 and 1.89 Å; nearest metal In at 3.00 Å", "moved_from_there_Å": 0.07, "initial-state_shift_in_r²SCAN_eV": -0.22, "of_which_the_change_from_the_perfect_film_eV": -0.43, "shift_with_the_hole_eV": {"r²SCAN": -0.21, "LAK": -0.24, "HSE06": -0.22}}], "other_atoms_within_4_Å": {"columns": "the atom (and its neighbours), its distance from the defect in Å, its initial-state shift in r²SCAN, and the change in that from the perfect film, in eV", "rows": ["Ga 49 (4 O, was 5 O) 2.17 0.51 0.11", "In 1 (5 O) 2.18 0.34 0.18", "O 118 (In2GaZn) 2.73 0.13 -0.29", "O 105 (Ga2Zn2) 2.75 0.42 0.12", "Ga 24 (4 O) 2.76 0.03 -0.10", "O 85 (In2Ga) 2.82 0.41 0.17", "Zn 66 (4 O) 2.96 0.18 -0.12", "O 81 (In2GaZn) 2.97 0.65 0.27", "O 158 (In2Ga, was In2GaZn) 3.06 -0.39 -0.23", "In 8 (5 O) 3.14 0.25 -0.03", "O 98 (In2Ga) 3.17 0.06 0.05", "O 138 (Ga2, was InGa2) 3.29 -0.07 -0.17", "O 141 (In3Zn) 3.45 -0.52 0.04", "O 80 (InGa2) 3.67 0.44 -0.18", "O 126 (In2Ga) 3.76 -0.10 -0.26", "O 152 (InGa3) 3.82 0.31 0.34", "O 101 (InGa2) 3.84 -0.26 -0.11", "Zn 65 (4 O, was 5 O) 3.85 0.07 0.32"]}, "initial-state_shifts_in_r²SCAN_of_the_cell's_101_O": {"mean_change_from_the_perfect_film_of_the_13_within_4_Å_eV": 0.01, "greatest_eV": {"here": 0.99, "at_the_same_sites_in_the_perfect_film": 1.03}, "number_over_+0.8_eV": {"here": 2, "at_the_same_sites_in_the_perfect_film": 1}}, "rough_addition_to_the_shifts_beside_the_defect_if_it_were_alone,_with_no_background_or_free_carriers,_as_a_point_charge_in_the_film's_calculated_static_permittivity_eV": 0.4, "mean_seconds_for_one_hole_on_16_vCPUs,_with_the_last_two_starting_from_r²SCAN's_orbitals": {"the start in PBEsol": 282, "r²SCAN": 408, "LAK": 547, "HSE06": 2856}, "run_times": ["r²SCAN ground state, with core levels and field gradients, in VASP, 2 runs (173 to 174 atoms): 512 to 978 s each on 16 vCPUs (AMD EPYC, Intel Xeon).", "single points with a core hole in r²SCAN, then LAK, then HSE06, in VASP, 2 runs (173 atoms): 3,518 to 4,670 s each on 16 vCPUs (AMD EPYC, Intel Xeon).", "LAK ground state, with core levels and field gradients, in VASP (173 atoms): 869 s on 16 vCPUs (Intel Xeon).", "HSE06 ground state, with core levels and field gradients, in VASP (173 atoms): 3,788 s on 16 vCPUs (AMD EPYC)."]}